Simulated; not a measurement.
{"formula": "ScRu", "space_group": "Pm-3m", "property": "relaxed structure and ground state", "method": {"name": "PBE", "program": "dft", "in_general": "The crystal is relaxed with density functional theory in a plane-wave PAW code, using PBE, a GGA functional, with spin. DFT starts from a learned potential's guess (PET-MAD or PET-OMat) where that lies near the starting structure, and from the starting structure too where the guess goes far. A few collinear magnetic orders are tried wherever a moment survives, and the relaxation keeps the starting symmetry unless such an order lowers it. All this is at 0 K, for perfectly ordered crystals, without zero-point energy, spin–orbit coupling, a Hubbard U or long-range dispersion forces."}, "values": {"volume_Å3_per_atom": 16.55, "density_g_per_cm3": 7.33, "formation_energy_eV_per_atom": -0.51, "band_gap_eV": 0.0, "magnetic_order": "none"}, "structure": {"cell": {"a": 3.211}, "sites": [["Sc", "1a", 0, 0, 0], ["Ru", "1b", 0.5, 0.5, 0.5]], "relaxed_in": "PBE", "starting_structure": "a measured one from the Crystallography Open Database", "before_relaxation": {"space_group": "Pm-3m", "cell": {"a": 3.203}, "sites": [["Sc", "1a", 0, 0, 0], ["Ru", "1b", 0.5, 0.5, 0.5]]}}, "measured": ["Measured at an unlisted temperature: a = 3.203 Å (Transactions of the Metallurgical Society of AIME 224, 1082, 1962; COD 1523180). The relaxed volume is 0.8% larger."], "notes_on_the_results": {"notes": ["Relaxed ScRu: space group Pm-3m, 2 atoms in the primitive cell, 16.55 Å³ per atom, 7.33 g/cm³", "Neighbours: Sc has 8 Ru at 2.78 Å and 6 Sc at 3.21 Å. Ru has 8 Sc at 2.78 Å and 6 Ru at 3.21 Å.", "Formation energy: −0.510 eV per atom, from hcp Sc (space group P6_3/mmc) and hcp Ru (space group P6_3/mmc).", "Magnetism: no moments. No lower state came from starting with parallel or opposed spins.", "Band gap (PBE): none, so it is a metal. The density of states at the Fermi level, averaged over about 0.1 eV, is 0.98 per eV per atom."]}, "run_times": {"this_calculation": ["PBE single point, 13 runs: from 1 s (2 atoms, 256 k-points, spin-polarised) to 19 s (4 atoms, 1,024 k-points, spin-polarised, light settings) on 4 vCPUs, summing to 67 s.", "PBE relaxation, 2 runs (2 atoms): 5 s (2,916 k-points, 5 steps) and 8 s (6,912 k-points, 4 steps) on 4 vCPUs (Intel Xeon).", "PBE single point with band energies (2 atoms, 1,372 k-points, bands at 231 k-points): 2 s on 4 vCPUs (Intel Xeon).", "Together these used 5.5 vCPU-minutes."]}}